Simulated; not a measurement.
{"formula": "NaTlTiCl6", "space_group": "P312", "property": "spin–orbit splittings at the band edges", "method": {"name": "r²SCAN with spin–orbit coupling", "program": "dft", "known_error": "In our tests on 11 semiconductors with no atom heavier than tellurium, r²SCAN's split-off energies were typically 5% under the measured ones (in Carrier and Wei, arXiv:cond-mat/0403409), while its gaps are usually too narrow, and its spin splittings have had only one test against measurement (Sakano et al., arXiv:1205.3005)."}, "notes": ["The bands, and so the gap, were made self-consistent with spin–orbit coupling, with no atom moved.", "The remaining notes are on the crystal's structure and ground state.", "The gap of a halide in r²SCAN+rVV10 is typically 25 to 35% too narrow, by our tests."], "structure": {"cell": {"a": 6.79, "c": 6.325}, "sites": [["Na", "1a", 0, 0, 0], ["Tl", "1d", "1/3", "2/3", 0.5], ["Ti", "1e", "2/3", "1/3", 0], ["Cl", "6l", 0.3761, 0.0624, 0.7827]], "relaxed_in": "r²SCAN+rVV10", "starting_structure": "a calculated one from the Alexandria database"}, "values": {"r²SCAN_gap_without_the_coupling_eV": 1.65, "r²SCAN_gap_with_the_coupling_eV": 1.64, "valence_top_at": "A", "conduction_bottom_at": "L", "valence_spin_splitting_meV": 0, "valence_spin_splitting_coefficient_α_eV_Å": "under 0.05", "conduction_spin_splitting_meV": 0, "conduction_spin_splitting_coefficient_α_eV_Å": 0.06}, "ground_state": {"method": "r²SCAN+rVV10", "program": "dft", "energy_above_hull_meV_per_atom": 56, "magnetic_order": "none"}, "notes_on_the_results": {"notes": ["Without the coupling, the conduction edge at L has three levels within 288 meV. With it, the second pair of levels there lies 248 meV higher than the first, and the third 299 meV higher. The closest fit to one threefold level has a split-off energy of 48 meV. That doesn't count as a value, since unrelated levels can fit so small an energy by chance.", "Without the coupling, the valence edge isn't a threefold level that lies clear of the other bands, so it gets no split-off energy.", "Spins at the valence edge: the band's two branches lie within 1 meV of each other. Near A they have no splitting that is linear in k, or one with a coefficient under 0.05 eV Å. The fit gives about 0.014, which is too small to be resolved here.", "Spins at the conduction edge: the band's two branches lie within 1 meV of each other. Near L they part by 2αk, with a linear coefficient α of 0.06 eV Å along [2 1 0] and under 0.05 across it. The spins point towards the point or away from it, in a radial pattern, one way where k lies roughly along [0 3 −1] and the other way where it lies across that. Their component along any one axis makes up at most 68% of their squared length, with each direction of k weighted by its splitting squared. The points that are equivalent to it, or nearly, have other axes, and over them all the share is 44%. Rashba's pattern makes up 1% of the spins' squared length, with the same weights."]}, "run_times": {"this_property": ["r²SCAN single point, 2 runs (9 atoms): 5 s (4×4×4 k-mesh) and 14 s (150 k-points) on 4 vCPUs.", "r²SCAN single point with band energies, 3 runs (9 atoms, 4×4×4 k-mesh): from 8 s (bands at 49 k-points) to 14 s (bands at 28 k-points) on 4 vCPUs, summing to 35 s.", "r²SCAN+SOC single point with band energies (9 atoms, 4×4×4 k-mesh, with a search for the band edges over many further k-points): 18 s on 16 vCPUs (Intel Xeon).", "Together these used 8.4 vCPU-minutes."]}}